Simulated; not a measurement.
{"formula": "BaC8", "space_group": "P6/mmm", "property": "Bader charges", "method": {"name": "r²SCAN, with Bader's analysis of the density", "program": "our DFT code", "known_error": "In our tests on over 100 crystals, our DFT code's and VASP's mean charges of an element differed by 0.01 e in the median, and by about 0.3 e at most, in perchlorates, where our DFT code's match a calculation with all the electrons."}, "notes": ["Sites are numbered by element in the order of the structure's list, and are given only where an element's atoms differ by 0.05 e or more.", "A Bader charge is not an oxidation state: in a salt it's usually smaller, and in an alloy it also counts how the atoms share the space.", "Our own script averages the atoms' charges, and gives any maximum of the density on a bond between two like atoms of a non-metal or metalloid to those atoms.", "Electrons between the atoms, as in an electride, count as an atom's unless the density has a maximum there."], "caution": "The crystal's structure or ground state is in some doubt; see the notes after the results.", "structure": {"cell": {"a": 4.97, "c": 5.267}, "sites": [["Ba", "1a", 0, 0, 0], ["C", "2d", "1/3", "2/3", 0.5], ["C", "6m", 0.1669, 0.3338, 0.5]], "relaxed_in": "r²SCAN", "starting_structure": "a calculated one, made by putting other elements into a structure from the Materials Project or the Crystallography Open Database and relaxing it with the learned potential PET-OMat"}, "values": {"mean_charges_e": {"Ba": 1.22, "C": -0.15}, "charges_of_unlike_sites_e": {"C1": -0.11, "C2": -0.17}, "mean_basin_volumes_Å3": {"Ba": 36.1, "C": 9.6}}, "ground_state": {"method": "r²SCAN", "program": "our DFT code", "energy_above_hull_meV_per_atom": 8, "magnetic_order": "none"}, "notes_on_the_results": {"notes": ["The remaining notes are on the crystal's structure and ground state.", "The crystal lies 8 meV per atom above another structure of this formula, one from OQMD in space group Fddd."]}, "run_times": {"this_property": ["Our DFT code, r²SCAN single point with Bader charges (9 atoms, 10×10×10 k-mesh): 11 s on 4 vCPUs (AMD EPYC)."]}}